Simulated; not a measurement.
{"formula": "Ag3PS4", "space_group": "P-43n", "property": "band gap under pressure", "method": {"name": "r²SCAN, from cells of slightly less and more volume with the shape and atoms relaxed, at 0 K", "program": "dft", "known_error": "In our tests of r²SCAN on nine mostly stiff crystals without moments, the gap's dE/d ln V was on average 1.0 eV from the measured one and its dE/dP 7 meV per GPa, though a soft crystal's error per GPa can be many times that."}, "notes": ["The remaining notes are on the crystal's structure and ground state.", "r²SCAN puts Cu's and Ag's filled d levels too high, so such a compound's gap is typically 0.6 to 1.1 eV too narrow, and can close."], "caution": "Some of these results are doubtful; see the notes after them.", "values": {"gap_slope_with_pressure_meV_per_GPa": 38.0, "gap_slope_with_log_volume_eV": -2.25, "least_direct_gap_slope_with_log_volume_eV": -2.07, "hydrostatic_bulk_modulus_GPa": 59.2}, "structure": {"cell": {"a": 6.926}, "sites": [["Ag", "6c", 0.25, 0.5, 0], ["P", "2a", 0, 0, 0], ["S", "8e", 0.1718, 0.1718, 0.1718]], "relaxed_in": "r²SCAN", "starting_structure": "a calculated one from the Open Quantum Materials Database"}, "ground_state": {"method": "r²SCAN", "program": "dft", "energy_above_hull_meV_per_atom": 27, "band_gap_eV": 1.21, "magnetic_order": "none"}, "notes_on_the_results": {"notes": ["With 2% less and more volume (steps of 0.02 in ln V), and the shape and atoms relaxed, the pressure changes by +1.24 and −1.13 GPa, which is a bulk modulus of 59.2 GPa.", "The r²SCAN gap changes by +45 meV when squeezed and by −45 meV when stretched, so dE/d ln V is −2.25 eV and dE/dP is 38.0 meV per GPa.", "The least direct gap changes by +42 meV when squeezed and by −40 meV when stretched, so its dE/d ln V is −2.07 eV and its dE/dP is 34.9 meV per GPa.", "Its elastic constants didn't settle whether the structure is mechanically stable, and these results are for it with its symmetry kept.", "The remaining notes are on the crystal's structure and ground state.", "The crystal lies 27 meV per atom above another structure of this formula, a measured one (COD 1510028) in space group Pmn2_1."]}, "run_times": {"this_property": ["r²SCAN relaxation in a fixed cell, 3 runs (16 atoms, 128 k-points): from 12 s (2 steps) to 15 s (3 steps) on 16 vCPUs (AMD EPYC), summing to 40 s.", "r²SCAN single point with band energies, 6 runs (16 atoms, 32 k-points, bands at 16 k-points): 14 to 20 s each on 4 vCPUs (AMD EPYC), summing to 1.7 min.", "Together these used 17 vCPU-minutes."]}}